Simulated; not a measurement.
{"formula": "Sc2Rh5GaB2", "space_group": "P4/mbm", "property": "surface energy and work function", "of": {"face": "(1 0 0)", "terminations": ["Sc, with Rh at 0.39 Å beneath it as cut", "B, with Rh at 0.50 Å beneath it as cut"]}, "method": {"name": "r²SCAN on a slab", "program": "dft", "known_error": "In our r²SCAN tests, work functions were 0.2 eV too low on average and up to 0.7 (37 faces of 16 crystals), and five elements' mean surface energies within 21% of measurement; compounds' are untested."}, "notes": ["The surface stress is rough: in our test on one face of a metal, it went from 0.8 to 1.9 N/m with the mesh and the thickness.", "The cut breaks 21.2 Sc–Rh (2.75 to 2.92 Å), 14.1 Rh–Rh (2.71 to 2.98 Å), 10.6 Sc–B (2.63 to 2.81 Å), 7.1 Rh–B (2.18 Å) and 7.1 Rh–Ga (2.60 Å) bonds per nm², for the two new faces together.", "The slab's two sides differ, so its energy and stress are their means, and any pair of numbers is in the order of the terminations.", "The slab is bare and stoichiometric. A learned potential (PET-OMat) chose its cut and starting positions, from which r²SCAN relaxed it, with its middle held. A reconstruction may have been missed, and no other thickness was tried."], "values": {"mean_surface_energy_J_per_m2": 2.38, "work_function_eV": [4.21, 4.98], "mean_tensile_surface_stress_averaged_over_directions_N_per_m": 1.7, "outer_atoms_move_out_from_slab_middle_A": [{"Sc": -0.27}, {"B": -0.4}]}, "structure": {"cell": {"a": 9.256, "c": 3.06}, "sites": [["Sc", "4g", 0.1746, 0.6746, 0], ["Rh", "2c", 0, 0.5, 0.5], ["Rh", "8j", 0.0711, 0.2164, 0.5], ["Ga", "2a", 0, 0, 0], ["B", "4g", 0.3753, 0.8753, 0]], "relaxed_in": "r²SCAN", "starting_structure": "a measured one from the Crystallography Open Database", "slab": {"atoms": 40, "thickness_A": 18.5, "surface_cell": {"a": 3.06, "b": 9.26, "gamma": 90.0}}}, "ground_state": {"method": "r²SCAN", "program": "dft", "energy_above_hull_meV_per_atom": 0, "magnetic_order": "none"}, "run_times": {"this_property": ["The learned potential PET-OMat, first guess at the structure, which DFT may not use (20 atoms): 9 s on 4 vCPUs (AMD EPYC).", "The learned potential PET-OMat, screening and relaxations of candidate slabs, 3 runs (at most 112 atoms): from 47 s (1 face) to 2.6 min (9 faces) on 16 vCPUs (AMD EPYC), summing to 4.8 min.", "r²SCAN relaxation in a fixed cell, 5 runs (cell with vacuum): from 42 s (40 atoms, 36 k-points, 5 steps) to 2.6 min (60 atoms, 24 k-points, 6 steps) on 16 vCPUs (AMD EPYC), summing to 8.5 min.", "r²SCAN single point, 9 runs: from 23 s (20 atoms, 900 k-points) to 1.9 min (60 atoms, 54 k-points, cell with vacuum) on 16 vCPUs (AMD EPYC), summing to 9.8 min.", "Together these used 6.2 vCPU-hours.", "These runs were for 5 cuts of its faces together."]}}